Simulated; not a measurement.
{"formula": "ScNbO4", "space_group": "P2/c", "property": "point defect", "of": {"defect": "Mg on Sc's site"}, "method": {"name": "r²SCAN supercell at one k-point, searched from several starting structures in PBEsol, relaxed in VASP, given its energies by single points in our DFT code, corrected for its size, and set against HSE06's band edges, with VASP's changes of energy in a larger supercell of 240 atoms", "program": "VASP 6.6.1 for the supercells' structures, with our DFT code for their energies, our DFT code for the band edges and the permittivity, and pydefect 0.10.1 for the correction", "known_error": "Twenty-four acceptors' levels were 0.26 eV from measured ones on average, and mostly too deep, and localised holes were up to 0.8 eV too deep; formation energies were 0.5 eV off for Schottky and Frenkel pairs, nearly all in halides, and a like calculation of neutral oxygen vacancies was 0.8 eV off; those tests had no larger supercell, with which 21 acceptors' error fell from 0.22 to 0.16 eV. All those tests but the oxygen vacancies' had VASP's energies for the supercells, and not our DFT code's. The cells weren't relaxed again in our DFT code, which would usually change the energies only slightly. A capture's relaxation and emission peak are more sensitive to that."}, "notes": ["Charges from +3 to −1 were calculated, in a supercell of 96 atoms whose images lie 11.2 Å apart. There, at one mean-value k-point, away from Γ, VASP relaxed 41 defect structures with PBEsol, and then, with r²SCAN, the best at each charge that the defect held. A relaxation stops, often at its first step in the second functional, once it is predicted to gain under 4 meV more in the first or 8 meV in the second, and that gain is counted. One that runs out of steps may have up to 50 meV left. The size correction (after Kumagai and Oba) uses a static permittivity of 19 to 32 by axis.", "This Mg has no valence electron left to give once the defect's charge is −1, so at +3 the further holes are on the host's atoms. Only the nearest neighbours are listed, so longer bonds may be left out. In such a compound of Nb, HSE06's gap may be too wide as well as too narrow, and the levels' depths err with it. The edges' error also passes into the formation energies of charged states, and of those with a shallow or localised carrier.", "The remaining notes are on the crystal's structure and ground state.", "In a wide-gap oxide of Ti, V, Nb, Ta, Mo or W, the gap in r²SCAN is typically 0 to 15% below the measured edge of absorption, by our tests."], "caution": "Some of these results are doubtful; see the notes after them.", "values": {"host_band_gap_eV": 5.13, "stable_charges": [3, 0, -1], "further_charges_may_be_stable": true, "transition_levels": [{"charges": "+3/0", "above_valence_band_eV": 0.81, "below_conduction_band_eV": 4.32}, {"charges": "0/-1", "above_valence_band_eV": 0.94, "below_conduction_band_eV": 4.19, "kind": "hole localised at the defect"}], "formation_energy_with_fermi_level_at_valence_band_top_eV": {"+3": -0.66, "+2": 0.43, "+1": 1.0, "0": 1.78, "-1": 2.72}, "formation_energy_with_fermi_level_in_mid_gap_eV": 0.15, "growth_for_these_energies": {"favours_the_defect": "most", "chemical_potentials_from_elements_at_0_K_eV": {"Mg": -4.93, "Sc": -8.06}, "in_equilibrium_with": ["O₂ gas at 1000 K and 1 bar", "solid Mg₄Nb₂O₉ from the Materials Project", "solid MgNb₂O₆ from the Materials Project"]}, "unpaired_electrons": {"+3": 0, "0": 1, "-1": 0}, "capture_of_a_carrier": {"charge_before": 0, "captures": "electron", "zero_phonon_line_eV": 4.19, "relaxation_energy_eV": 1.25, "mean_phonon_energy_meV": 58, "huang_rhys_factor": 21.7, "classical_barrier_to_nonradiative_capture_eV": 1.73, "emission_peak_if_radiative_eV": 2.94, "emission_width_at_300_K_eV": 0.7}}, "structure": {"cell": {"a": 4.821, "b": 5.689, "c": 5.093, "beta": 91.08}, "sites": [["Sc", "2e", 0, 0.1824, 0.25], ["Nb", "2f", 0.5, 0.6838, 0.25], ["O", "4g", 0.236, 0.1144, 0.5928], ["O", "4g", 0.2815, 0.3937, 0.0621]], "relaxed_in": "r²SCAN", "starting_structure": "a calculated one from the Materials Project"}, "ground_state": {"method": "r²SCAN", "program": "our DFT code", "energy_above_hull_meV_per_atom": 0, "magnetic_order": "none"}, "notes_on_the_results": {"notes": ["Aligned by the mean electrostatic potential, HSE06's valence-band top lies 0.71 eV below r²SCAN's, and its conduction-band bottom 0.47 eV above r²SCAN's, whose gap is 3.95 eV with the supercell's settings. Unless it is said below, a deep level stays put while those edges move, so its depth changes by that edge's shift.", "The formation energies and levels are from single points in our DFT code with r²SCAN, at the same k-point, on the structures that VASP relaxed: the perfect cell's and the defect's at charges of +3, +2, +1 and −1, and also as the trapped hole distorts it. The elements' energies are our DFT code's too, as the chemical potentials are. The structures, the spins, the orbitals that decide which states count, the changes in the larger supercell and the relaxation that follows a capture are VASP's. So are r²SCAN's own gap and band edges above, and the energy by which the perfect crystal traps a carrier, which therefore compares only roughly with the energies here.", "With r²SCAN, VASP also relaxed the states that are stable or nearly so in a larger supercell, of 240 atoms whose images lie 15.4 Å apart, and corrected them likewise. That changed their energies by +0.19 eV at +3, −0.07 eV at +2, +0.08 eV at +1, −0.01 eV at 0 with the hole trapped and −0.02 eV at −1. The results include those changes, while the structures, the relaxation that follows a capture and any other state's energy are the first cell's. Counting from the valence-band top, the first cell alone gave (+3/0) at 0.88 eV; (0/−1) at 0.95 eV.", "The level (+3/0) takes more than one electron at once (negative U), and there the charge +2 lies 0.28 eV higher and +1 lies 0.03 eV higher. At the level (0/−1) the hole is localised on a single O (one with 1 Mg and 2 Nb neighbours). Its energy is taken from the orbital that it empties, in the distorted cell with that orbital filled, since r²SCAN would spread it out, and moves with the valence-band top from r²SCAN to HSE06.", "At a charge of −1, it has 6 O at 2.07 to 2.16 Å, where Sc had 6 O at 2.06 to 2.20 Å. At a charge of +3, it has 4 O at 1.95 to 2.03 Å, where Sc had 6 O at 2.06 to 2.20 Å (of which 2 O are now 2.42 to 2.72 Å away), and lies 0.3 Å off the site, and one O atom has moved 1.7 Å off its site, and two O have formed a bond of 1.43 Å. At a charge of 0 the defect has the localised hole. 75% of its orbital is on one O. The O's 2 bonds to Nb, of 1.95 to 2.14 Å, lengthen by between 0.13 and 0.23 Å, and its bond to Mg, of 2.07 Å, hardly changes.", "At a charge of +1 it or the atoms near it can rearrange, but the best such structure that was found misses being stable by 0.03 eV where it comes nearest: it has 6 O at 1.98 to 2.18 Å, where Sc had 6 O at 2.06 to 2.20 Å, and two O have formed a bond of 1.50 Å.", "At a charge of 0 the defect can capture an electron from the conduction-band bottom, which frees 4.19 eV. The atoms then move, by 2.4 amu^½ Å in mass-weighted distance, and give 1.25 eV to phonons, so the emission peaks at 2.94 eV. Of that relaxation, 0.30 eV is the correction for the cell's size, mostly for the ions' polarisation beyond it. The motion and its forces are only those within the cell. By the forces that set off that motion, the phonons' mean energy is 58 meV, and so the Huang–Rhys factor is 22. That makes the band 0.63 eV wide at half its height in the cold, and 0.70 eV at 300 K. The two states' parabolas cross 1.7 eV up, which is the classical barrier to capture without light. Any error in HSE06's gap passes into these energies. Stiff modes rule the phonons' mean energy, so the Huang–Rhys factor is a lower bound. The electron is taken from its band's edge, though by this method it first traps itself in this crystal, by 0.40 eV, which would lower the zero-phonon line by as much. In our tests in GaN, this method's emission peaks were 0.15 to 0.9 eV too low.", "By this method a hole also traps itself in the perfect crystal, by 0.57 eV, so no more than the rest of its depth binds it to the defect.", "O₂ is taken as no richer than at 1000 K and 1 bar, and all else is at 0 K. With the Fermi level less than 0.22 eV above the valence-band top, or less than 2.41 eV below the conduction-band bottom, its energy is below zero, so it would form until it had pushed the Fermi level back."]}, "run_times": {"this_property": ["Our DFT code, r²SCAN single point, 7 runs: from 7 s (12 atoms, 72 k-points) to 78 s (96 atoms, 1 k-point, spin-polarised, charged cell) on 4 vCPUs, summing to 4.3 min.", "Our DFT code, HSE06 single point with band energies (12 atoms, 40 k-points, bands at 12 k-points): 70 s on 16 vCPUs (AMD EPYC).", "Our DFT code, r²SCAN single point with band energies, 2 runs (12 atoms, 144 k-points): 11 s (bands at 4 k-points) and 25 s (bands at 18 k-points) on 4 vCPUs.", "Our DFT code, r²SCAN DFPT Γ-point phonons, permittivity and Born charges with their ground state (12 atoms, 72 k-points, further k-points of its own for the field's response): 17 s on 16 vCPUs (AMD EPYC).", "pydefect, finite-size charge corrections, 55 runs: 2 to 4 s each on 4 vCPUs, summing to 2.3 min.", "Its runs, timed or not, include those on the perfect crystal, and any on an element, but not those behind its hull of competing phases."]}}